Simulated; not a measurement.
{"title": "Ni dissolved in ZrB₂", "series": ["Guests in ZrB₂, between the sites", "Guests in ZrB₂, on the B site", "Guests in ZrB₂, on the Zr site", "Ni in conducting borides, oxides and phosphides, between the sites", "Ni in conducting borides, oxides and phosphides, on a metal's site", "Ni in conducting borides, oxides and phosphides, on a non-metal's site"], "method": "Plane-wave PAW DFT in our DFT code, in a neutral periodic cell of the ideal crystal, of fixed size, at 0 K, with no zero-point energy or spin–orbit coupling. The learned potential PET-OMat-S 1.0 proposed starting structures, and gives none of the values. r²SCAN relaxed them with quicker settings: a 2×2×2 k-mesh, a smearing of 0.2 eV, coarser grids, larger cores for a host's late metals, and plane waves that fade out around 390 eV. r²SCAN's energies are single points at those structures, on a 5×5×5 mesh (interpolated from a coarser one) with that cutoff at 510 eV and a search for lower electronic and magnetic states, and are extrapolated from a smearing of 0.1 eV to none. PBEsol, RPBE and optB86b-vdW gave single points on the coarse mesh, with spin only where r²SCAN has moments and with those structures stretched to each one's own lattice, and take r²SCAN's correction for the mesh.", "definitions": "A solution energy is that of putting one guest atom in the crystal, and is positive where that costs energy. The guest comes from face-centred cubic Ni, whose atoms' moments, in μB, are 0.7 in r²SCAN, 0.6 in PBEsol, 0.7 in RPBE and 0.6 in optB86b-vdW. A removed host atom goes to a reservoir at either of two limits. Each is where the host meets that pure element (hexagonal close-packed Zr; α-rhombohedral B) or, if that comes first, where the other element's vacancies cost nothing. Each method has its own limits, which are named as in r²SCAN. These are outer bounds, which ignore antisites, the host's other compounds and any that the guest would form. A relaxation volume is by how much the defect would swell the crystal at a fixed shape (which the bulk modulus also assumes), from the cell's pressure. The strain energy is roughly what that swelling would take off the solution energy, and hasn't been taken off. A route's highest saddle includes the making of any vacancy, and so is its activation energy in equilibrium, along its easiest direction. Routes and sites that aren't listed aren't compared, and may be lower.", "known_errors": "These solution energies haven't been checked against measurements. Interstitials' barriers in compounds haven't been checked against measurements. In compounds, activation energies were on average 51% off the measured ones, and 9 of 10 were too high. That misses our mark for the values. In tests, a final mesh 1.6 times as dense moved 9 solution energies by 0.03 eV on average (0.9% of their size, and 0.06 eV at most). Cells of twice the size moved 15 solution energies by 0.05 eV on average (1.4% of their size, and 0.19 eV at most). VASP in our DFT code's place moved 9 solution energies by 0.01 eV on average (0.3% of their size, and 0.03 eV at most).", "doubts": ["Some of these results are doubtful; see the notes after them."], "host": {"name": "ZrB₂", "structure": "AlB₂ type", "space_group": "P6/mmm (191)", "r²SCAN lattice constants, Å": [3.168, 3.168, 3.551], "r²SCAN bulk modulus, GPa": 243, "supercell": "192 sites, at least 12.67 Å from their images", "formation energy, eV per atom": {"r²SCAN": -1.07, "PBEsol": -1.08, "RPBE": -1.0, "optB86b-vdW": -1.05}, "r²SCAN mean Bader charges, e": {"Zr": 1.65, "B": -0.83}, "r²SCAN chemical potentials, in eV from the pure elements'": {"Zr-rich": {"Zr": 0.0, "B": -1.6}, "B-rich": {"Zr": -3.2, "B": 0.0}}}, "sites": {"on the Zr site": {"solution energy, eV": {"against pure Zr": {"r²SCAN": 4.6, "PBEsol": 4.71, "RPBE": 4.33, "optB86b-vdW": 4.6}, "Zr-rich": {"r²SCAN": 4.6, "PBEsol": 4.71, "RPBE": 4.33, "optB86b-vdW": 4.6}, "B-rich": {"r²SCAN": 1.4, "PBEsol": 1.47, "RPBE": 1.34, "optB86b-vdW": 1.44}}, "agreement": "r²SCAN, PBEsol, RPBE and optB86b-vdW put its value against pure Zr from 4.33 to 4.71 eV, a spread of 8% of r²SCAN's value.", "in r²SCAN": {"guest's nearest atoms' distances, Å": {"B": [2.12, 2.12, 2.12, 2.12, 2.12, 2.12]}, "guest's Bader charge, e": 0.22, "guest's Bader volume, Å³": 11.2, "guest's moment, μB": 0.0, "relaxation volume, Å³": -2.2, "those distances in the perfect crystal, Å": {"B": [2.55, 2.55, 2.55, 2.55, 2.55, 2.55, 2.55, 2.55, 2.55, 2.55, 2.55, 2.55], "Zr": [3.17, 3.17, 3.17, 3.17, 3.17, 3.17]}, "guest's distance from the site, Å": 0.73, "largest move of a host atom, Å": 0.05, "strain energy of the fixed cell, eV": 0.0, "atoms around the guest (x y z from it, Å)": "B -1.58 -0.91 1.08; B 0.00 -1.83 1.08; B 0.00 1.83 1.08; B 1.58 0.91 1.08; B -1.58 0.91 1.08; B 1.58 -0.91 1.08; Zr 0.00 0.00 2.86; B -1.56 -0.90 -2.51; B 0.00 -1.80 -2.51; B 0.00 1.80 -2.51; B 1.56 0.90 -2.51; B -1.56 0.90 -2.51; B 1.56 -0.90 -2.51; Zr -3.12 0.00 -0.74; Zr 1.56 -2.70 -0.74; Zr -1.56 2.70 -0.74; Zr 3.12 0.00 -0.74; Zr -1.56 -2.70 -0.74; Zr 1.56 2.70 -0.74"}}, "on the B site": {"solution energy, eV": {"against pure B": {"r²SCAN": 1.93, "PBEsol": 2.05, "RPBE": 2.0, "optB86b-vdW": 2.03}, "Zr-rich": {"r²SCAN": 0.33, "PBEsol": 0.43, "RPBE": 0.51, "optB86b-vdW": 0.45}, "B-rich": {"r²SCAN": 1.93, "PBEsol": 2.05, "RPBE": 2.0, "optB86b-vdW": 2.03}}, "agreement": "r²SCAN, PBEsol, RPBE and optB86b-vdW put its value against pure B from 1.93 to 2.05 eV, a spread of 6% of r²SCAN's value.", "in r²SCAN": {"guest's nearest atoms' distances, Å": {"B": [1.95, 1.95, 1.95]}, "guest's Bader charge, e": -0.97, "guest's Bader volume, Å³": 12.2, "guest's moment, μB": 0.0, "relaxation volume, Å³": 8.6, "those distances in the perfect crystal, Å": {"B": [1.83, 1.83, 1.83]}, "guest's distance from the site, Å": 0.0, "largest move of a host atom, Å": 0.12, "strain energy of the fixed cell, eV": 0.03, "atoms around the guest (x y z from it, Å)": "B 1.69 0.98 0.00; B 0.00 -1.95 0.00; B -1.69 0.98 0.00; Zr 1.60 -0.93 -1.79; Zr 1.60 -0.93 1.79; Zr 0.00 1.85 -1.79; Zr 0.00 1.85 1.79; Zr -1.61 -0.93 -1.79; Zr -1.61 -0.93 1.79; B 3.20 0.02 0.00; B 1.59 -2.78 0.00; B 1.61 2.77 0.00; B -1.59 -2.78 0.00; B -1.61 2.76 0.00; B -3.20 0.02 0.00"}}, "added, as an interstitial": {"solution energy, eV": {"r²SCAN": 5.61, "PBEsol": 5.8, "RPBE": 5.55, "optB86b-vdW": 5.63}, "agreement": "r²SCAN, PBEsol, RPBE and optB86b-vdW put it from 5.55 to 5.80 eV, a spread of 4% of r²SCAN's value.", "in r²SCAN": {"form": "The guest is on a site of B, 0.11 Å from its centre. Empty or shared site: B (1.7 Å from the guest). An atom of B (2.0 Å from the guest) lies off the sites, 1.45 Å from an atom of B. An atom of B (2.0 Å from the guest) lies off the sites, 1.45 Å from an atom of B.", "guest's nearest atoms' distances, Å": {"B": [1.95, 1.96, 1.99, 1.99]}, "guest's moment, μB": 0.0, "relaxation volume, Å³": 20.4, "atoms around the guest (x y z from it, Å)": "B 1.93 -0.28 0.00; B 1.21 -1.53 0.00; B -0.07 1.99 0.00; B -1.76 -0.94 0.00; Zr -0.15 -1.86 -1.85; Zr 1.53 1.06 1.85; Zr -0.15 -1.86 1.85; Zr 1.53 1.06 -1.85; Zr -1.67 0.97 -1.79; Zr -1.67 0.97 1.79; B 1.52 2.86 0.00; B -1.72 -2.74 0.00; B -1.66 2.82 0.00; B -3.27 0.03 0.00; B 1.41 -3.05 0.00; B 3.35 0.30 0.00", "strain energy of the fixed cell, eV": 0.16}}}, "compared": {"Zr-rich": {"lowest of these sites": {"r²SCAN": "B site", "PBEsol": "B site", "RPBE": "B site", "optB86b-vdW": "B site"}, "each route's highest saddle over the guest on its lowest site, eV": {"as an interstitial": {"r²SCAN": 7.04, "PBEsol": 6.91, "RPBE": 6.83, "optB86b-vdW": 6.85}, "by Zr vacancies": {"r²SCAN": 13.72, "PBEsol": 14.33, "RPBE": 12.91, "optB86b-vdW": 13.68}}, "lowest of these routes": {"r²SCAN": "as an interstitial", "PBEsol": "as an interstitial", "RPBE": "as an interstitial", "optB86b-vdW": "as an interstitial"}}, "B-rich": {"lowest of these sites": {"r²SCAN": "Zr site", "PBEsol": "Zr site", "RPBE": "Zr site", "optB86b-vdW": "Zr site"}, "each route's highest saddle over the guest on its lowest site, eV": {"as an interstitial": {"r²SCAN": 5.97, "PBEsol": 5.88, "RPBE": 6.0, "optB86b-vdW": 5.85}, "by Zr vacancies": {"r²SCAN": 6.25, "PBEsol": 6.81, "RPBE": 6.1, "optB86b-vdW": 6.37}}, "lowest of these routes": {"r²SCAN": "as an interstitial", "PBEsol": "as an interstitial", "RPBE": "as an interstitial", "optB86b-vdW": "as an interstitial"}}}, "notes_on_the_results": {"doubts": ["The route as an interstitial has doubts, which its own record lists.", "The route by Zr vacancies has doubts, which its own record lists."]}, "run_times": ["r²SCAN relaxation of the perfect supercell, in our DFT code (192 atoms): 78 s on 16 vCPUs (AMD EPYC).", "r²SCAN single points at the full cutoff, on the fine mesh with a search for lower electronic states, and on the coarse mesh, in our DFT code, 7 runs (192 to 193 atoms): 415 to 945 s each on 32 vCPUs (AMD EPYC, Intel Xeon).", "single points in PBEsol, RPBE, optB86b-vdW, in our DFT code, 4 runs (192 to 193 atoms): 308 to 1,763 s each on 8 vCPUs (AMD EPYC, Intel Xeon).", "relaxations of a reference crystal or molecule in each functional, in our DFT code, 8 runs (1 to 36 atoms): 7 to 52 s each on 8 vCPUs (AMD EPYC).", "a search for single sites' forms with the learned potential PET-OMat-S 1.0, which only proposes structures, 2 runs (192 atoms): 222 to 245 s each on 4 vCPUs (AMD EPYC).", "r²SCAN relaxations of one site, in our DFT code, 2 runs (192 atoms): 219 to 259 s each on 8 vCPUs (AMD EPYC).", "a search for forms and paths with the learned potential PET-OMat-S 1.0, which only proposes structures (193 atoms): 4,412 s on 8 vCPUs (AMD EPYC).", "a stretch of the search for the lowest path, which is many r²SCAN relaxations and elastic bands, in our DFT code, 9 runs (193 atoms): 1,539 to 4,483 s each on 16 vCPUs (AMD EPYC, AMD EPYC 9755, Intel Xeon).", "single points in HSE06, in our DFT code (193 atoms): 5,689 s on 32 vCPUs (Intel Xeon)."]}